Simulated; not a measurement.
{"formula": "ThGeSe", "space_group": "I4/mmm", "property": "surface energy and work function", "of": {"face": "(1 0 3)", "termination": "half a plane of Ge, with Se at 0.22 Å beneath it as cut"}, "method": {"name": "r²SCAN on a slab", "program": "dft", "known_error": "In our r²SCAN tests, work functions were 0.2 eV too low on average and up to 0.7 (37 faces of 16 crystals), and five elements' mean surface energies within 21% of measurement; compounds' are untested."}, "notes": ["The surface stress is rough: in our test on one face of a metal, it went from 0.8 to 1.9 N/m with the mesh and the thickness.", "The cut leaves half of one plane on each side, and a face that ends in a whole plane can have very different values.", "The cut breaks 9.2 Th–Ge (3.09 Å), 9.2 Th–Se (3.04 Å) and 4.6 Ge–Ge (2.87 Å) bonds per nm², for the two new faces together.", "The slab is bare and stoichiometric. A learned potential (PET-OMat) chose its cut and starting positions, from which r²SCAN relaxed it. A reconstruction may have been missed, and no other thickness was tried.", "The values leave out spin–orbit coupling."], "structure": {"cell": {"a": 4.064, "c": 17.623}, "sites": [["Th", "4e", 0, 0, 0.1323], ["Ge", "4c", 0, 0.5, 0], ["Se", "4e", 0, 0, 0.3117]], "relaxed_in": "r²SCAN", "starting_structure": "a calculated one from the Materials Project", "slab": {"atoms": 60, "thickness_A": 16.7, "surface_cell": {"a": 4.06, "b": 21.43, "gamma": 90.0}}}, "values": {"surface_energy_J_per_m2": 1.14, "work_function_eV": 4.11, "tensile_surface_stress_averaged_over_directions_N_per_m": 1.6, "outer_atoms_move_out_from_slab_middle_A": {"Ge": -0.47}}, "ground_state": {"method": "r²SCAN", "program": "dft", "energy_above_hull_meV_per_atom": 0, "magnetic_order": "none"}, "notes_on_the_results": {"notes": ["Another cut of this face gives 1.17 J/m², as the mean of its two sides."]}, "run_times": {"this_property": ["The learned potential PET-OMat, first guess at the structure, which DFT may not use (6 atoms): 10 s on 4 vCPUs (Intel Xeon).", "The learned potential PET-OMat, screening and relaxations of candidate slabs, 3 runs (at most 112 atoms): from 37 s (1 face) to 2.1 min (12 faces) on 16 vCPUs, summing to 3.5 min.", "r²SCAN relaxation in a fixed cell (12 atoms, 81 k-points, cell with vacuum, 4 steps): 21 s on 4 vCPUs (Intel Xeon 6975P-C).", "r²SCAN relaxation in a fixed cell, 4 runs (cell with vacuum): from 74 s (24 atoms, 36 k-points, 6 steps) to 2.0 min (60 atoms, 18 k-points, 6 steps) on 16 vCPUs (AMD EPYC), summing to 6.2 min.", "r²SCAN single point, 5 runs: from 54 s (6 atoms, 1,568 k-points) to 2.6 min (12 atoms, 714 k-points) on 4 vCPUs, summing to 10 min.", "r²SCAN single point, 5 runs: from 55 s (24 atoms, 84 k-points, cell with vacuum) to 1.8 min (60 atoms, 42 k-points, cell with vacuum) on 16 vCPUs, summing to 6.2 min.", "Together these used 5.0 vCPU-hours.", "These runs were for 5 cuts of its faces together."]}}